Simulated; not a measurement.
{"formula": "Na3SbS4", "space_group": "P-42_1c", "property": "relaxed structure and ground state", "method": {"name": "HSEsol", "program": "dft", "in_general": "The crystal is relaxed with density functional theory in a plane-wave PAW code, using HSEsol, a hybrid of PBEsol with a quarter of exact exchange at short range, with spin. DFT starts from a learned potential's guess (PET-MAD or PET-OMat) where that lies near the starting structure, and from the starting structure too where the guess goes far. A few collinear magnetic orders are tried wherever a moment survives, and the relaxation keeps the starting symmetry unless such an order lowers it. All this is at 0 K, for perfectly ordered crystals, without zero-point energy, spin–orbit coupling, a Hubbard U or long-range dispersion forces. Here r²SCAN relaxes each crystal first and searches its magnetic orders. HSEsol then relaxes it again on a coarser k-mesh, and its energy is corrected to the usual mesh by the change that r²SCAN shows between the two. In HSE06, where we tested it, that leaves an error of about 2 meV per atom in an insulator, and up to 20 in a metal. Where both functionals give a crystal no moments and a gap of over 0.15 eV, and r²SCAN shows that the coarser mesh displaces its structure, that is corrected in the same way.", "caveats": ["HSEsol keeps HSE06's screening length, which HSE06's authors chose partly by its agreement with 13 solids' measured band gaps, and this crystal may have been among them."]}, "structure": {"cell": {"a": 7.08, "c": 7.233}, "sites": [["Na", "2a", 0, 0, 0], ["Na", "4d", 0, 0.5, 0.0695], ["Sb", "2b", 0, 0, 0.5], ["S", "8e", 0.172, 0.2078, 0.3166]], "relaxed_in": "HSEsol", "starting_structure": "a measured one from the Crystallography Open Database", "before_relaxation": {"space_group": "P-42_1c", "cell": {"a": 7.165, "c": 7.29}, "sites": [["Na", "2a", 0, 0, 0], ["Na", "4d", 0, 0.5, 0.0601], ["Sb", "2b", 0, 0, 0.5], ["S", "8e", 0.1724, 0.2056, 0.3171]]}}, "values": {"volume_Å3_per_atom": 22.66, "density_g_per_cm3": 2.92, "formation_energy_eV_per_atom": -0.871, "band_gap_eV": 3.13, "least_direct_gap_eV": 3.13, "magnetic_order": "none"}, "measured": ["Measured at an unlisted temperature: a = 7.165 Å and c = 7.290 Å (Gamo et al., ACS Applied Energy Materials, 2021; COD 4518779). The relaxed volume is 3.1% smaller. In the measured cell, the relaxed fractional coordinates put every atom within 0.07 Å of its measured place."], "notes_on_the_results": {"notes": ["Relaxed Na₃SbS₄: space group P-42_1c, 16 atoms in the primitive cell, 22.66 Å³ per atom, 2.92 g/cm³", "Neighbours: Na1 has 8 S (4 at 2.98 and 4 at 3.38 Å) [NaS₈ triangular dodecahedron]. Na2 has 6 S (2 at 2.87, 2 at 2.99 and 2 at 3.02 Å). Sb has 4 S at 2.33 Å [SbS₄ tetrahedron]. S has 1 Sb at 2.33 Å and 5 Na (4 at 2.87 to 3.02 and 1 at 3.38 Å). The shortest Na–Na distance is 3.58 Å and Na–Sb 3.58 Å.", "Formation energy: −0.871 eV per atom, from bcc Na (space group Im-3m), rhombohedral Sb (space group R-3m) and orthorhombic S₈ (space group Fddd).", "Magnetism: no moments.", "r²SCAN had relaxed the crystal to 23.34 Å³ per atom.", "Band gap (HSEsol): 3.13 eV, direct, at Γ. On this structure r²SCAN's gap is 2.53 eV, and direct."]}, "run_times": {"this_calculation": ["r²SCAN single point, 4 runs (16 atoms): from 10 s (3×3×3 k-mesh) to 17 s (108 k-points) on 4 vCPUs (AMD EPYC), summing to 56 s.", "r²SCAN relaxation (16 atoms, 36 k-points, 5 steps): 73 s on 4 vCPUs (AMD EPYC 7R43).", "HSEsol relaxation (16 atoms, 3×3×3 k-mesh, 6 steps): 4.3 min on 16 vCPUs (Intel Xeon).", "r²SCAN single point with band energies, 2 runs (16 atoms, 36 k-points): 7 s (bands at 3 k-points) and 11 s (bands at 24 k-points) on 4 vCPUs (AMD EPYC).", "HSEsol single point with band energies (16 atoms, 32 k-points, bands at 1 k-point): 42 s on 16 vCPUs (AMD EPYC).", "Together these used 90 vCPU-minutes."]}}